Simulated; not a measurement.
{"formula": "Ta4SnGeC2", "space_group": "P-6m2", "property": "optical response and colour of a metal", "method": {"name": "r²SCAN", "program": "our DFT code", "known_error": "In our tests on 21 metals, its reflectance near 633 nm missed the measured one by 4 percentage points in the median, but by 19 to 28 in copper, TiN and AuAl₂, and in an earlier test by 38 in VN."}, "notes": ["The spectrum is that of independent particles, without local fields or spin–orbit coupling. The free electrons' damping isn't calculated, but taken as 0.1 eV. The transitions between bands are smeared by 0.1 eV, and their lifetimes, which would smooth peaks and dips, are left out.", "A reflectance is a flat surface's at normal incidence, and the colour is that of its mirror reflection in daylight. They and ε are means over polarisations. The film is free-standing and has that mean ε, and the sunlight is AM1.5G. The sphere is far smaller than the wavelength, and a value for a range is a mean over photon energy. The dip is the lowest clear local minimum from 390 to 750 nm, and its place is only rough.", "The lowest plasmon is taken as the first energy at which ε₁ rises through zero with an ε₂ under 2, or under 5 if that zero is sharp. The strongest peak of energy loss can lie far higher. Over 8 eV ε₁ often grazes zero, so the plasmon can be many eV wide, and another zero could have counted. Its energy hasn't been tested against measurement.", "The remaining notes are on the crystal's structure and ground state.", "r²SCAN puts grey tin, the reference for Sn, about 0.1 eV per atom too far below white tin, the metal (against the real difference in Mehl et al., arXiv:2010.07168). So a metal's formation energy can be about 0.1 eV too high for each Sn atom, as our fit to measured intermetallics also finds, with a wide scatter. That changes its energy above the hull only where elemental Sn is a competing phase."], "values": {"unscreened_plasma_energy_of_free_electrons_eV": 4.77, "least_unscreened_plasma_energy_over_polarisations_eV": 3.73, "polarisation_of_plasmon_and_onset": "across c", "lowest_plasmon_eV": 20.98, "interband_onset_eV": null, "reflectance_percent": {"450 nm": 47, "550 nm": 49, "633 nm": 53, "650 nm": 55}, "permittivity_at_633_nm": {"ε1": -0.91, "ε2": 19}, "dip_in_reflectance": {"wavelength_nm": 420, "reflectance_percent": 43}, "interband_ε2": {"0.5 eV": 38, "0.75 eV": 56, "1 eV": 43, "1.25 eV": 36, "1.5 eV": 29, "2 eV": 18, "3 eV": 13, "5 eV": 12}, "plasmonic_quality_−ε1/ε2_at_633_nm": 0.05, "colour_CIELAB": {"L*": 76, "a*": 1, "b*": 3, "C*": 3}, "sunlight_absorbed_by_an_opaque_piece_percent": 41, "daylight_through_a_10_nm_film_percent": 25, "width_of_hyperbolic_range_eV": 0.0, "absorption_of_a_small_sphere_in_water_um2_per_um3": {"400 to 700 nm": 15, "700 to 1350 nm": 4.6}, "mean_interband_ε2_from_800_to_2500_nm": 42}, "structure": {"cell": {"a": 3.262, "c": 12.949}, "sites": [["Ta", "2g", 0, 0, 0.3512], ["Ta", "2h", "1/3", "2/3", 0.1758], ["Sn", "1a", 0, 0, 0], ["Ge", "1d", "1/3", "2/3", 0.5], ["C", "2i", "2/3", "1/3", 0.2624]], "relaxed_in": "r²SCAN", "starting_structure": "a calculated one from the Open Quantum Materials Database"}, "ground_state": {"method": "r²SCAN", "program": "our DFT code", "energy_above_hull_meV_per_atom": 82, "magnetic_order": "none"}, "repeats": [{"of": "a metal's optical spectrum", "report": ["Where the record gives no value, any figure that this repeat has for it isn't a value either.", "Optical spectrum by independent particles, in VASP with r²SCAN, on the structure that r²SCAN relaxed in our DFT code, without local fields or spin–orbit coupling. It takes from our DFT code what the highest bands add to ε₁. The free electrons' damping isn't calculated, but taken as 0.1 eV. VASP smears the transitions by 0.15 eV, against 0.1 in our DFT code, so more of the lowest ones' absorption can show at 0.5 eV. VASP's usual k-meshes left some of the spectrum's values unsettled, so they are all from a denser run.", "The free electrons' plasma energy is 4.73 eV (5.3 across c and 3.3 along c). The plasmon is given for light polarised across c, where the crystal conducts best. That polarisation's ε₁ first rises through zero at 2.08 eV, but with an ε₂ of 14 that is too damped to count as a plasmon. The lowest zero that is sharp, or has little loss, is the plasmon at 20.43 eV.", "The transitions between bands give a mean ε₂ of 40 at 0.5 eV, 43 at 1 eV, 18 at 2 eV, 13 at 3 eV and 12 at 5 eV. Up to 8 eV, it has peaks of 52 at 0.8 eV and 18 at 3.7 eV. For light polarised across c, their ε₂ is already over 1 at 0.3 eV, the lowest energy that is looked at, so no onset is given. A clear window, in which it stays under 1 just above the plasmon, is looked for only where the plasmon lies under 5 eV.", "At 633 nm (1.96 eV) the mean ε is −0.89 + 19i, so that −ε₁/ε₂ is 0.05, and a flat surface reflects 54%, as a mean over polarisations. By axis, ε is −2.0 + 15i across c and 1.4 + 27i along c. By axis it reflects 52% across c and 58% along c, a contrast of 6 points.", "It reflects 47% at 450 nm, 49% at 550 nm and 55% at 650 nm, with a dip to 44% at 419 nm. In daylight that is a lightness L* of 76, with a* = 1 (red is positive and green negative) and b* = 3 (yellow is positive and blue negative), for a chroma of 3.", "An opaque piece absorbs 41% of sunlight (AM1.5G), and a free film 10 nm thick, with its ε averaged over directions, would pass 25% of daylight.", "A sphere of it in water, far smaller than the wavelength, has a cross-section for absorption, in μm² for each μm³, of 15 from 400 to 700 nm and 4.6 from 700 to 1350 nm, as means over photon energy. It has no strong, clear peak between 0.5 and 5 eV, but rises to 40 by 5 eV. The sphere's plasmon needs ε₁ near −3.5 and a small ε₂.", "From 800 to 2500 nm the transitions between bands give a mean ε₂ of 41. Within that range their ε₂ is 40 at 0.5 eV, 52 at 0.75 eV, 43 at 1 eV, 36 at 1.25 eV and 29 at 1.5 eV.", "From 3.91 eV to 4.94 eV, ε₁ is negative for one polarisation and positive for another, and that is the widest of several such stretches. But to count as hyperbolic it has to be larger in size than ε₂ in both, and no such range is 0.05 eV wide. Within that stretch it comes nearest at 4.26 eV, where ε is −2.2 + 14i across c and 2.6 + 9.3i along c.", "These values are from the mean of the spectra on several k-meshes, whose plasma energies are 4.7, 4.7 and 4.7 eV."]}], "notes_on_the_results": {"notes": ["The free electrons' plasma energy is 4.77 eV (5.2 across c and 3.7 along c). The plasmon is given for light polarised across c, where the crystal conducts best. That polarisation's ε₁ first rises through zero at 2.04 eV, but with an ε₂ of 14 that is too damped to count as a plasmon. The lowest zero that is sharp, or has little loss, is the plasmon at 20.98 eV.", "Up to 8 eV, the mean ε₂ of the transitions between bands has local peaks of 56 at 0.8 eV and 19 at 3.7 eV. For light polarised across c, the ε₂ of the transitions between bands is already over 1 at 0.3 eV, the lowest energy that is looked at, so no onset is given. A clear window, in which it stays under 1 just above the plasmon, is looked for only where the plasmon lies under 5 eV.", "At 633 nm, by axis, ε is −1.9 + 14i across c and 0.98 + 28i along c. Depending on the polarisation, it reflects 51% across c and 58% along c, a contrast of 7 points.", "The absorption of a small sphere of it in water has no strong, clear peak between 0.5 and 5 eV, but rises to 40 μm² per μm³ by 5 eV. The sphere's plasmon needs ε₁ near −3.5 and a small ε₂.", "From 3.94 eV to 4.93 eV, ε₁ is negative for one polarisation and positive for another, and that is the widest of several such stretches. But to count as hyperbolic it has to be larger in size than ε₂ in both, and no such range is 0.05 eV wide. Within that stretch it comes nearest at 4.24 eV, where ε is −2.2 + 14i across c and 2.5 + 9.1i along c."]}, "run_times": {"this_property": ["Our DFT code, r²SCAN single point with independent-particle optics (8 atoms, 676 k-points, 103 bands, k·p interpolation between the k-points): 88 s on 4 vCPUs (AMD EPYC)."]}}